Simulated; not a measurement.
{"formula": "BaAg2GeSe4", "space_group": "I222", "property": "piezoelectric response", "method": {"name": "r²SCAN+rVV10, from the Berry phases and stresses of strained cells, the Born charges and the vibrations at Γ, at 0 K, with the response to a field in r²SCAN", "program": "dft", "known_error": "In our tests of r²SCAN on three crystals like wurtzite, d₃₃ was 2 to 20% from the measured one, and a soft crystal's coefficients, or those whose electrons' and atoms' parts largely cancel, can be much further off."}, "notes": ["The coefficients are the independent ones of one domain, in Voigt's notation, with x along a and y in the plane of a and b. e is for a held strain, and d for a free crystal.", "The remaining notes are on the crystal's structure and ground state.", "r²SCAN+rVV10 puts Cu's and Ag's filled d levels too high, so such a compound's gap is typically 0.6 to 1.1 eV too narrow, and can close."], "caution": "Some of these results are doubtful; see the notes after them.", "values": {"largest_longitudinal_e_C_per_m2": 0.07, "largest_longitudinal_d_pC_per_N": 1.8, "largest_shear_d_pC_per_N": 8.1, "size_of_hydrostatic_d_pC_per_N": 0.0, "largest_longitudinal_g_mV_m_per_N": 17.1, "largest_thickness_coupling_k2_percent": 0.1, "largest_shear_thickness_coupling_k2_percent": 0.4, "largest_clamped_film_e31f_C_per_m2": 0.13, "largest_harvesting_figure_GPa": 0.1, "e_C_per_m2": {"e14": -0.01, "e25": 0.13, "e36": 0.05}, "d_pC_per_N": {"d14": -0.6, "d25": 8.1, "d36": 2.1}, "elastic_constants_GPa": {"C11": 96.8, "C12": 44.8, "C13": 31.7, "C22": 51.4, "C23": 25.0, "C33": 49.2, "C44": 13.9, "C55": 16.0, "C66": 23.2}}, "structure": {"cell": {"a": 7.05, "b": 7.276, "c": 8.221}, "sites": [["Ag", "4i", 0, 0, 0.3148], ["Ba", "2b", 0.5, 0, 0], ["Ge", "2d", 0, 0.5, 0], ["Se", "8k", 0.1927, 0.3081, 0.8377]], "relaxed_in": "r²SCAN+rVV10", "starting_structure": "a measured one from the Crystallography Open Database"}, "ground_state": {"method": "r²SCAN+rVV10", "program": "dft", "energy_above_hull_meV_per_atom": 0, "magnetic_order": "none"}, "notes_on_the_results": {"notes": ["The longitudinal e is largest in size along (x, y, z) = (0.58, 0.58, 0.58), at +0.07 C/m². Of that, −0.32 comes from the electrons with the atoms held, and +0.39 from the atoms' shifts.", "A plate's most nearly longitudinal thickness vibration has a coupling k² of up to 0.1%, with the plate's normal along (x, y, z) = (0.46, 0.59, 0.67). Along it, the static permittivity with the cell held is 12.0, and the stiffness against stretching is 61 GPa. A shear thickness vibration's k² is up to 0.4%, with the normal along (x, y, z) = (0.00, 0.65, 0.76). Its motion is along (x, y, z) = (1.00, 0.00, 0.00), with an e of 0.09 C/m² in size and a stiffness at zero field of 19.0 GPa. The static permittivity along that normal is 12.0.", "In a film that its substrate holds in the plane, the transverse coefficient e₃₁,f, which is the charge on its faces for a stretch in the plane, is up to 0.13 C/m² in size, with the film's normal along b. With that normal, e₃₁,f is −0.13 C/m² for a stretch along (x, y, z) = (0.71, 0.00, −0.71), against +0.13 for one across that. Of the −0.13, +0.26 comes from the electrons with the atoms held, and −0.39 from the atoms' shifts, to which the vibration at 66 cm⁻¹ (48% Ag, 31% Se and 16% Ba, by kinetic energy) gives −0.26. The harvesting figure e₃₁,f²/ε is up to 0.1 GPa, with the normal along (x, y, z) = (0.52, 0.69, 0.50), where e₃₁,f is 0.12 C/m² in size and the film's relative permittivity is 12.7.", "In size, the largest longitudinal d is 1.8 pC/N, along (x, y, z) = (0.58, 0.58, 0.58). The largest voltage coefficient g of a plate with electrodes on its faces, which is d over the free crystal's permittivity, both along its normal, is 17.1 mV m/N, along (x, y, z) = (0.58, 0.54, 0.60). The largest shear coefficient of any cut is 8.1 pC/N in size, with the field along b, and the shear in the plane normal to the field. The crystal isn't polar, so an equal pressure on all sides gives no polarisation.", "The electrons' and the atoms' parts largely cancel, so e and the figures that follow from it are rough."]}, "run_times": {"this_property": ["r²SCAN+rVV10 finite-difference Γ-point phonons with their ground state (8 atoms, 192 k-points): 1.7 min on 16 vCPUs (AMD EPYC).", "r²SCAN DFPT permittivity and Born charges with their ground state (8 atoms, 192 k-points, further k-points of its own for the field's response): 75 s on 16 vCPUs (AMD EPYC).", "r²SCAN+rVV10 single point with Berry-phase polarisation (8 atoms, 7×7×7 k-mesh): 90 s on 4 vCPUs (AMD EPYC).", "r²SCAN+rVV10 single point with Berry-phase polarisation, 6 runs (8 atoms, 7×7×7 k-mesh): 35 to 46 s each on 16 vCPUs (AMD EPYC), summing to 4.2 min.", "Together these used 2.0 vCPU-hours."]}}